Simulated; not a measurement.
{"formula": "AgCdRhF6", "space_group": "P4_2nm", "property": "orbital make-up of the electronic states", "method": {"name": "r²SCAN, with Löwdin's projections of the states", "program": "our DFT code", "known_error": "In our tests on 61 crystals, our DFT code and VASP agreed within 0.05 eV on a centre and 1 point on a share nine times in ten, but another choice of orbitals often changes a share by 10 to 60% of itself, and typically moves a centre by 0.1 eV, or by 0.3 for an early metal's d and 0.7 for a metal's p."}, "notes": ["Our DFT code projects the states on free atoms' orbitals, made orthogonal by Löwdin's method, and our own script averages over energy, so counts and shares are approximate.", "A shell's centre is the mean energy of the middle 80% of its filled states, over all its element's atoms, and its marks are the means around their 10% and 90% points. Its count includes its share of the bonds, so a formally empty shell has one too.", "What a shell has below the lowest energy that is counted, as in the 2s bands of N, O and F, is left out, so its count can be short.", "In our tests against measurement (in arXiv:1505.05245 and arXiv:2007.11150), r²SCAN put the d states of Zn and Cd 1.6 to 3.2 eV too high.", "Energies are from the valence-band top, and states are counted down to −12 eV, or −17 for Cd 4d. A shell may have gaps between its marks, so its centre is a mean and needn't be a level. Weight in a distant band can pull a mark far out, and the centre too.", "The shares of the highest filled and the lowest empty state are means over any states that are degenerate with them. Those within 0.3 eV can differ, since a flatter band nearby can outweigh that state.", "The rest of the states lies in shells that aren't named, such as most elements' outer s, or in no orbital, as between the atoms. Most metals' empty p shells aren't projected on, so their neighbours' counts and shares take in part of that weight.", "The remaining notes are on the crystal's structure and ground state.", "r²SCAN puts Cu's and Ag's filled d levels too high, so such a compound's gap is typically 1 to 2 eV too narrow, and can close."], "structure": {"cell": {"a": 5.074, "c": 10.223}, "sites": [["Ag", "2a", 0, 0, 0], ["Cd", "2a", 0, 0, 0.3282], ["Rh", "2a", 0, 0, 0.6646], ["F", "4c", 0.176, 0.176, 0.5144], ["F", "4c", 0.1911, 0.1911, 0.8068], ["F", "4c", 0.2227, 0.2227, 0.1725]], "relaxed_in": "r²SCAN", "starting_structure": "a calculated one from the Alexandria database"}, "values": {"filled_shells": {"Ag 4d": {"electrons_per_atom": 9.9, "centre_eV": -1.0, "lower_mark_eV": -2.7, "upper_mark_eV": -0.2}, "Cd 4d": {"electrons_per_atom": 9.9, "centre_eV": -7.49, "lower_mark_eV": -8.1, "upper_mark_eV": -5.0}, "Rh 4d": {"electrons_per_atom": 7.1, "centre_eV": -1.99, "lower_mark_eV": -6.3, "upper_mark_eV": -0.2}, "F 2p": {"electrons_per_atom": 5.7, "centre_eV": -4.68, "lower_mark_eV": -6.6, "upper_mark_eV": -2.8}}, "shares_within_0.3_eV_of_the_valence_band_top_percent": {"Ag 4d": 48, "Rh 4d": 29, "F 2p": 21, "the rest": 2}, "shares_within_0.3_eV_of_the_conduction_band_bottom_percent": {"Rh 4d": 61, "F 2p": 18, "Ag 4d": 1, "the rest": 20}, "shares_of_the_highest_filled_state_percent": {"Ag 4d": 45, "Rh 4d": 31, "F 2p": 22, "the rest": 2}, "shares_of_the_lowest_empty_state_percent": {"Rh 4d": 61, "F 2p": 15, "Ag 4d": 1, "the rest": 24}}, "ground_state": {"method": "r²SCAN", "program": "our DFT code", "energy_above_hull_meV_per_atom": 34, "magnetic_order": "none"}, "run_times": {"this_property": ["Our DFT code, r²SCAN single point with density of states (18 atoms, 75 k-points, 726-point k-mesh for the density of states): 15 s on 16 vCPUs (AMD EPYC)."]}}